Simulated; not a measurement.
{"formula": "V3NiAu", "space_group": "I4mm", "property": "altermagnetism and spin splitting", "method": {"name": "r²SCAN", "program": "dft", "known_error": "Its classing of a given order agreed with a second analysis for all 137 antiferromagnets in our tests, so it is as sure as the calculated order and structure."}, "notes": ["In the calculated order, spins are opposed in all of the V1–V2 pairs at 2.86 Å and in all of the V1–V1 pairs at 3.04 Å. An element's sites are numbered as they come in the structure. The real crystal's pattern can be another.", "The values leave out spin–orbit coupling.", "The remaining notes are on the crystal's structure and ground state.", "r²SCAN can give a metal moments that are too large, or that the real one lacks, and can choose the wrong order."], "values": {"is_altermagnet": false, "largest_spin_moment_within_a_sphere_μB": 1.21}, "structure": {"cell": {"a": 3.04, "c": 14.673}, "sites": [["V", "2a", 0, 0, 0], ["V", "2a", 0, 0, 0.1947], ["V", "2a", 0, 0, 0.5945], ["Ni", "2a", 0, 0, 0.7769], ["Au", "2a", 0, 0, 0.3871]], "relaxed_in": "r²SCAN", "starting_structure": "a calculated one from the Open Quantum Materials Database"}, "ground_state": {"method": "r²SCAN", "program": "dft", "energy_above_hull_meV_per_atom": 45, "magnetic_order": "antiferromagnetic"}, "notes_on_the_results": {"notes": ["It isn't an altermagnet, since a translation takes one spin's atoms to the other's, which makes the two spins' bands the same at every k-point. None of the orders that were searched is one."]}}